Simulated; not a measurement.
{"formula": "PdF5", "space_group": "C2/c", "property": "a calculation that gave no result", "of": {"calculation": "the phonons' Boltzmann equation", "settings": {"functional": "r2SCAN", "temperature": 300, "grain": 100}}, "method": {"name": "the phonons' Boltzmann equation, for the crystal as relaxed in r²SCAN+rVV10", "program": "dft"}, "notes": ["The remaining notes are on the crystal's structure and ground state.", "Without a U, the gap in r²SCAN+rVV10 of a compound with moments on an open d shell can be several times too narrow.", "r²SCAN+rVV10 can choose the wrong magnetic order, or give one to a crystal that really has none."], "structure": {"cell": {"a": 9.327, "b": 4.782, "c": 7.022, "beta": 112.01}, "sites": [["Pd", "4a", 0, 0, 0], ["F", "4e", 0, 0.1798, 0.25], ["F", "8f", 0.0941, 0.319, 0.9497], ["F", "8f", 0.1934, 0.1514, 0.6448]], "relaxed_in": "r²SCAN+rVV10", "starting_structure": "a calculated one from the Alexandria database"}, "ground_state": {"method": "r²SCAN+rVV10", "program": "dft", "energy_above_hull_meV_per_atom": 34, "magnetic_order": "ferromagnetic"}, "notes_on_the_results": {"notes": ["The conductivity isn't settled, since in 7 of the 59 pairs of displaced supercells the electrons settled with other magnetic moments than the crystal's at rest."]}, "run_times": {"this_calculation": ["Drawing of randomly displaced supercells: 2 s on 4 vCPUs (AMD EPYC).", "r²SCAN+rVV10 single point, 122 runs (spin-polarised): from 20 s (36 atoms, 36 k-points) to 1.9 min (60 atoms, 60 k-points) on 16 vCPUs, summing to 1.7 h.", "Together these used 27 vCPU-hours."]}}